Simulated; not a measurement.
{"formula": "RbAgTiF6", "space_group": "P312", "property": "electric field gradients and quadrupole couplings", "method": {"name": "r²SCAN", "program": "dft", "known_error": "In our tests on 74 crystals, 83 quadrupole couplings of various elements lay typically 10% from the measured ones, and within 25% four times in five, though small ones can be far off."}, "notes": ["The gradients are for atoms at rest. Vzz is the tensor's principal value of largest size. A coupling is the size of eQVzz/h, for the isotope's tabulated quadrupole moment Q (Stone, IAEA, INDC(NDS)-0833, 2021).", "The remaining notes are on the crystal's structure and ground state.", "r²SCAN puts Cu's and Ag's filled d levels too high, so such a compound's gap is typically 1 to 2 eV too narrow, and can close."], "structure": {"cell": {"a": 5.962, "c": 5.478}, "sites": [["Rb", "1a", 0, 0, 0], ["Ag", "1d", "1/3", "2/3", 0.5], ["Ti", "1f", "2/3", "1/3", 0.5], ["F", "6l", 0.4134, 0.0693, 0.6951]], "relaxed_in": "r²SCAN", "starting_structure": "a calculated one from the Alexandria database"}, "values": {"sites": {"Rb": {"Vzz_1e21_V_per_m2": -0.114, "asymmetry": 0.0, "isotope": "87Rb", "quadrupole_coupling_size_MHz": 0.367, "highest_NQR_line_MHz": 0.183}, "Ag": {"Vzz_1e21_V_per_m2": 5.07, "asymmetry": 0.0}, "Ti": {"Vzz_1e21_V_per_m2": 0.51, "asymmetry": 0.0, "Vzz_axis": "along c", "isotope": "49Ti", "quadrupole_coupling_size_MHz": 3.04, "highest_NQR_line_MHz": 0.651}, "F": {"Vzz_1e21_V_per_m2": 4.28, "asymmetry": 0.51}}}, "ground_state": {"method": "r²SCAN", "program": "dft", "energy_above_hull_meV_per_atom": 33, "magnetic_order": "none"}, "notes_on_the_results": {"notes": ["The remaining notes are on the crystal's structure and ground state.", "The crystal's relaxation began in space group C2 with 9 atoms in the primitive cell, and ended within 0.03 Å of the higher symmetry of space group P312."]}, "run_times": {"this_property": ["r²SCAN single point with electric field gradients (9 atoms, 240 k-points): 23 s on 4 vCPUs (Intel Xeon)."]}}